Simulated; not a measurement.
{"formula": "Li2NbOF5", "space_group": "C2", "property": "refractive index and optical absorption", "method": {"name": "r²SCAN by independent particles, moved to HSE06's gap, without excitons, local fields, phonons or spin–orbit coupling", "program": "dft", "known_error": "In our tests on 54 crystals with direct gaps over 1.2 eV, it missed the refractive index measured below the gap by 3% on average, while Abbe numbers were about a quarter too high, and absorption near the edge was often only half the measured."}, "notes": ["The onsets share the error of HSE06's gap. In our tests on 35 oxides of early transition metals to which it gave over 4 eV, HSE06's gap was always wider than the measured one, mostly an edge of absorption, by 1.0 eV on average.", "The remaining notes are on the crystal's structure and ground state.", "In a wide-gap oxide of Ti, V, Nb, Ta, Mo or W, the gap in r²SCAN is typically 0 to 15% below the measured edge of absorption, by our tests."], "values": {"refractive_index_at_long_wavelengths": 1.46, "electronic_permittivity": 2.13, "refractive_index_at_589_nm": 1.47, "refractive_index_at_589_nm_by_polarisation": {"along c": 1.43, "perpendicular to the bc plane": 1.43, "along b": 1.56}, "birefringence_at_long_wavelengths": 0.118, "birefringence_at_589_nm": 0.127, "abbe_number": 50, "onset_of_direct_absorption_at_1_per_μm_eV": 6.64, "onset_above_band_gap_eV": 0.07, "onset_of_direct_absorption_at_10_per_μm_eV": 7.47, "direct_absorption_at_589_nm_per_μm": 0, "efficiency_of_an_ideal_solar_cell_0.5_μm_thick_by_direct_absorption_percent": 0.0}, "structure": {"cell": {"a": 9.212, "b": 6.647, "c": 5.657, "beta": 125.65}, "sites": [["Li", "4c", 0.1741, 0, 0.1986], ["Nb", "2a", 0, 0.5171, 0], ["O", "2a", 0, 0.7811, 0], ["F", "2a", 0, 0.1972, 0], ["F", "4c", 0.1578, 0.4823, 0.8802], ["F", "4c", 0.2045, 0.4803, 0.4015]], "relaxed_in": "r²SCAN", "starting_structure": "a calculated one from the Alexandria database"}, "ground_state": {"method": "r²SCAN", "program": "dft", "energy_above_hull_meV_per_atom": 23, "magnetic_order": "none"}, "notes_on_the_results": {"notes": ["Every transition is moved up by 1.32 eV, which makes the least direct gap 6.57 eV, as in HSE06. That is also its band gap.", "The transition across r²SCAN's least direct gap, at Γ, is weak: its Kane energy 2|p|²/m is 0.02 eV, as a mean over polarisations. The first transition at that point whose mean Kane energy is 1 eV or more lies 1.01 eV higher.", "Some polarisation reaches 1 per μm at 6.59 eV, and at 6.69 eV all of them do, a spread of 0.10 eV. The first polarisation lies at 5° from c and the last along b, 90° apart.", "Up to 14 eV, the mean ε₂, smoothed by 0.1 eV, has 7 peaks, of which the lowest in energy and the most prominent are 4.3 at 7.6 eV, 3.6 at 8.4 eV, 2.2 at 9.2 eV and 4.1 at 12.6 eV.", "The remaining notes are on the crystal's structure and ground state.", "The crystal's relaxation began in space group P1 with 9 atoms in the primitive cell, and ended within 0.03 Å of the higher symmetry of space group C2.", "Another structure of this formula, one from the Materials Project in space group Cm, lies 17 meV per atom below the crystal."]}, "run_times": {"this_property": ["HSE06 single point with band energies (9 atoms, 48 k-points, bands at 4 k-points): 19 s on 16 vCPUs (Intel Xeon).", "r²SCAN single point with independent-particle optics (9 atoms, 5×5×5 k-mesh, 65 bands, k·p interpolation between the k-points): 67 s on 4 vCPUs (Intel Xeon).", "r²SCAN single point with independent-particle optics (9 atoms, 5×5×5 k-mesh, 1 k-point for the optics, 24 empty bands): 34 s on 4 vCPUs (Intel Xeon).", "Together these used 12 vCPU-minutes."]}}